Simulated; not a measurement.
{"formula": "NaAsS2", "space_group": "P2_1/c", "property": "relaxed structure and ground state", "method": {"name": "vdW-DF-cx", "program": "VASP 6.6.1", "in_general": "The crystal is relaxed with density functional theory in VASP, a plane-wave PAW code, using vdW-DF-cx, a nonlocal van der Waals functional, with spin. DFT starts from a learned potential's guess (PET-MAD or PET-OMat) where that lies near the starting structure, and from the starting structure too where the guess goes far. A few collinear magnetic orders are tried wherever a moment survives, and the relaxation keeps the starting symmetry unless such an order lowers it. All this is at 0 K, for perfectly ordered crystals, without zero-point energy, spin–orbit coupling or a Hubbard U. VASP gives the energies, forces and stresses, and our own optimiser moves the atoms and the cell, with the stress corrected for the finite cutoff."}, "values": {"volume_Å3_per_atom": 22.84, "density_g_per_cm3": 2.95, "formation_energy_eV_per_atom": -0.636, "band_gap_eV": 1.31, "least_direct_gap_eV": 1.48, "magnetic_order": "none"}, "structure": {"cell": {"a": 5.809, "b": 11.332, "c": 5.556, "beta": 92.39}, "sites": [["Na", "4e", 0.0088, 0.1244, 0.2676], ["As", "4e", 0.4594, 0.1427, 0.7702], ["S", "4e", 0.0841, 0.1246, 0.7723], ["S", "4e", 0.4803, 0.6563, 0.149]], "relaxed_in": "vdW-DF-cx", "starting_structure": "a measured one from the Crystallography Open Database", "before_relaxation": {"space_group": "P2_1/c", "cell": {"a": 5.859, "b": 11.291, "c": 5.569, "beta": 92.95}, "sites": [["Na", "4e", 0.0095, 0.1246, 0.2687], ["As", "4e", 0.4606, 0.1416, 0.7779], ["S", "4e", 0.0922, 0.1242, 0.7753], ["S", "4e", 0.4768, 0.6607, 0.1303]]}}, "measured": ["Measured at an unlisted temperature: a = 5.859 Å, b = 11.291 Å, c = 5.569 Å and β = 92.95° (Palazzi and Jaulmes, Acta Crystallographica B 33, 908, 1977; COD 2107325). The relaxed volume is 0.7% smaller. In the measured cell, the relaxed fractional coordinates put every atom within 0.12 Å of its measured place."], "notes_on_the_results": {"notes": ["Relaxed NaAsS₂: space group P2_1/c, 16 atoms in the primitive cell, 22.84 Å³ per atom, 2.95 g/cm³", "Neighbours: Na has 6 S at 2.80 to 3.01 Å [NaS₆ octahedron, angles 74 to 110°]. As has 3 S (1 at 2.19, 1 at 2.34 and 1 at 2.37 Å) [AsS₃ trigonal pyramid]. S1 has 1 As at 2.19 Å and 4 Na (1 at 2.80, 1 at 2.82 and 2 at 2.88 Å). S2 has 2 As at 2.34 and 2.37 Å (103° apart) and 2 Na at 2.92 and 3.01 Å. The shortest Na–Na distance is 3.83 Å.", "DFT ends in this structure both from the starting structure and from a learned potential's guess.", "Formation energy: −0.636 eV per atom, from bcc Na (space group Im-3m), grey As (space group R-3m) and orthorhombic S₈ (space group Fddd).", "Magnetism: no moments survive from a start with parallel spins.", "Band gap (vdW-DF-cx): 1.31 eV, indirect, from a point near k = (0.28, 0, −0.25) to the zone-boundary point k = (0.5, 0, 0). The least direct gap is 1.48 eV, at a point near k = (0.33, 0, −0.14). Here k is in the reciprocal axes of the conventional cell."]}, "run_times": {"this_calculation": ["VASP, vdW-DF-cx single point, 3 runs (16 atoms): from 37 s to 67 s (both of those: 16 k-points, spin-polarised, light settings) on 32 vCPUs, summing to 2.6 min.", "The learned potential PET-OMat, finite-difference Hessian to precondition DFT's relaxation, 3 runs (16 atoms): 9 to 11 s each on 4 vCPUs (AMD EPYC), summing to 31 s.", "VASP, vdW-DF-cx relaxation, 3 runs (16 atoms): from 2.0 min (8 k-points, 4 steps) to 4.1 min (16 k-points, 7 steps) on 32 vCPUs (AMD EPYC), summing to 8.1 min.", "VASP, vdW-DF-cx single point with band energies (16 atoms, 24 k-points, bands at 130 k-points): 2.8 min on 32 vCPUs (AMD EPYC).", "Together these used 7.3 vCPU-hours."]}}